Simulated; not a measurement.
{"formula": "In2SnGeBr6", "space_group": "P4mm", "property": "orbital make-up of the electronic states", "method": {"name": "r²SCAN+rVV10, with Löwdin's projections of the states", "program": "our DFT code", "known_error": "In our tests on 61 crystals, our DFT code and VASP agreed within 0.05 eV on a centre and 1 point on a share nine times in ten, but another choice of orbitals often changes a share by 10 to 60% of itself, and typically moves a centre by 0.1 eV, or by 0.3 for an early metal's d and 0.7 for a metal's p."}, "notes": ["Our DFT code projects the states on free atoms' orbitals, made orthogonal by Löwdin's method, and our own script averages over energy, so counts and shares are approximate.", "A shell's centre is the mean energy of the middle 80% of its filled states, over all its element's atoms, and its marks are the means around their 10% and 90% points. Its count includes its share of the bonds, so a formally empty shell has one too.", "Energies are from the valence-band top, and states are counted down to −17 eV. A shell may have gaps between its marks, so its centre is a mean and needn't be a level. Weight in a distant band can pull a mark far out, and the centre too.", "The shares of the highest filled and the lowest empty state are means over any states that are degenerate with them. Those within 0.3 eV can differ, since a flatter band nearby can outweigh that state.", "The rest of the states lies in shells that aren't named, such as most elements' outer s, or in no orbital, as between the atoms.", "These states are calculated without spin–orbit coupling, which would split Br 4p, In 5p and Sn 5p.", "The remaining notes are on the crystal's structure and ground state.", "With spin–orbit coupling a gap in r²SCAN+rVV10 is usually too narrow, so it needn't be nearer the real one than the gap without."], "caution": "Some of these results are doubtful; see the notes after them.", "values": {"filled_shells": {"In 5s": {"electrons_per_atom": 2.0, "centre_eV": -4.16, "lower_mark_eV": -5.7, "upper_mark_eV": -2.4}, "In 5p": {"electrons_per_atom": 0.7, "centre_eV": null, "lower_mark_eV": null, "upper_mark_eV": -2.7}, "Sn 5s": {"electrons_per_atom": 1.9, "centre_eV": -6.28, "lower_mark_eV": -9.9, "upper_mark_eV": -1.3}, "Sn 5p": {"electrons_per_atom": 1.6, "centre_eV": null, "lower_mark_eV": null, "upper_mark_eV": -2.4}, "Ge 4s": {"electrons_per_atom": 1.9, "centre_eV": -7.62, "lower_mark_eV": -11.5, "upper_mark_eV": -1.8}, "Ge 4p": {"electrons_per_atom": 1.7, "centre_eV": null, "lower_mark_eV": null, "upper_mark_eV": -2.4}, "Br 4p": {"electrons_per_atom": 5.3, "centre_eV": -3.78, "lower_mark_eV": -5.9, "upper_mark_eV": -2.5}}, "shares_within_0.3_eV_of_the_valence_band_top_percent": {"Br 4p": 50, "Sn 5s": 24, "Ge 4s": 13, "Sn 5p": 6, "Ge 4p": 4, "the rest": 3}, "shares_within_0.3_eV_of_the_conduction_band_bottom_percent": {"Sn 5p": 39, "Ge 4p": 37, "In 5p": 5, "Br 4p": 5, "the rest": 14}, "shares_of_the_highest_filled_state_percent": {"Br 4p": 54, "Sn 5s": 25, "Ge 4s": 14, "Sn 5p": 3, "Ge 4p": 1, "the rest": 2}, "shares_of_the_lowest_empty_state_percent": {"Sn 5p": 41, "Ge 4p": 39, "In 5p": 5, "Br 4p": 1, "the rest": 15}}, "structure": {"cell": {"a": 7.932, "c": 5.719}, "sites": [["In", "2c", 0.5, 0, 0], ["Sn", "1a", 0, 0, 0.3606], ["Ge", "1b", 0.5, 0.5, 0.3712], ["Br", "1a", 0, 0, 0.8481], ["Br", "1b", 0.5, 0.5, 0.8037], ["Br", "4d", 0.2563, 0.2563, 0.3129]], "relaxed_in": "r²SCAN+rVV10", "starting_structure": "a calculated one from the Alexandria database"}, "ground_state": {"method": "r²SCAN+rVV10", "program": "our DFT code", "energy_above_hull_meV_per_atom": 159, "magnetic_order": "none"}, "notes_on_the_results": {"notes": ["Part of In 5p lies far down, among the s bands, which pull its lower mark down to −16.3 eV, and can pull its centre too, which comes out at −5.26 eV, so neither is given as a value.", "Part of Sn 5p lies far down, among the s bands, which pull its lower mark down to −16.1 eV, and can pull its centre too, which comes out at −6.17 eV, so neither is given as a value.", "Part of Ge 4p lies far down, among the s bands, which pull its lower mark down to −16.0 eV, and can pull its centre too, which comes out at −6.02 eV, so neither is given as a value.", "At the valence-band top the band is so light that few k-points lie near it, so the shares within 0.3 eV of it may be off by 10 points.", "The remaining notes are on the crystal's structure and ground state.", "The crystal's strongest bonds, judged by their lengths, formed layers before its relaxation, and now form a three-dimensional network.", "At its size, the gap in r²SCAN+rVV10 is typically 20 to 40% too narrow, by our tests, and can be under half the real one."]}, "run_times": {"this_property": ["Our DFT code, r²SCAN+rVV10 single point with density of states (10 atoms, 80 k-points, 490-point k-mesh for the density of states): 29 s on 16 vCPUs (Intel Xeon)."]}}